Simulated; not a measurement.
{"formula": "Cu3Ge", "space_group": "Imm2", "property": "plasma frequency and Fermi velocity", "method": {"name": "r²SCAN", "program": "The DFT code and BoltzTraP2 26.3.1", "known_error": "In our tests on 28 metals, its plasma frequencies missed the measured ones by 13% in the median and were mostly too high, most of all in the magnets Fe and FeSn, at 1.7 and 2.6 times the measured."}, "notes": ["BoltzTraP2 interpolated the bands from 598 irreducible k-points. The sums over the Fermi surface are at 300 K, without spin–orbit coupling. The plasma frequency is Drude's, unscreened. All electrons are taken to have one mean free path λ, which isn't calculated. Correlations that make electrons heavier are left out."], "values": {"plasma_frequency_eV": 7.43, "rms_fermi_velocity_1e5_m_per_s": 10.2, "resistivity_times_mean_free_path_1e-16_ohm_m2": 9.48, "lowest_plasma_frequency_eV": 7.27, "highest_plasma_frequency_eV": 7.61, "resistivity_times_mean_free_path_along_best_axis_1e-16_ohm_m2": 8.96, "resistivity_times_mean_free_path_along_worst_axis_1e-16_ohm_m2": 10.2}, "structure": {"cell": {"a": 2.743, "b": 8.209, "c": 4.439}, "sites": [["Cu", "2a", 0, 0, 0], ["Cu", "4d", 0, 0.2521, 0.3333], ["Ge", "2b", 0, 0.5, 0.9926]], "relaxed_in": "r²SCAN", "starting_structure": "a calculated one from the Alexandria database"}, "ground_state": {"method": "r²SCAN", "program": "dft", "energy_above_hull_meV_per_atom": 77, "magnetic_order": "none"}, "notes_on_the_results": {"notes": ["The plasma frequency is 7.61 eV along a, 7.40 along c and 7.27 along b, with a root mean square of 7.43. On their own k-mesh, these sums have 0.25 states per eV and atom at the Fermi level.", "The resistivity times λ is 8.96 × 10⁻¹⁶ Ω m² along a, 9.35 along c and 10.2 along b, with a harmonic mean of 9.48.", "The remaining notes are on the crystal's structure and ground state.", "Another structure of this formula, one from the Materials Project in space group Pmmn, lies 62 meV per atom below the crystal."]}, "run_times": {"this_property": ["r²SCAN single point with band energies, 3 runs (4 atoms, 960 k-points): from 17 s (bands at 249 k-points) to 23 s (bands at 598 k-points) on 4 vCPUs (AMD EPYC), summing to 62 s.", "BoltzTraP2, band interpolation and Boltzmann transport, 2 runs (4 atoms, 3 bands): 8 s (249 irreducible k-points) and 9 s (598 irreducible k-points) on 4 vCPUs (AMD EPYC).", "Together these used 5.3 vCPU-minutes."]}}